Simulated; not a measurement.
{"formula": "Ca2PtSnO6", "space_group": "P2_1/c", "property": "point defect", "of": {"defect": "N on O's site", "site": ["O", "4e", 0.1398, 0.2014, 0.4462]}, "method": {"name": "r²SCAN supercell at one k-point, searched from several starting structures in PBEsol, corrected for its size, and set against HSE06's band edges", "program": "VASP 6.6.1, with our DFT code for the band edges and the permittivity, our DFT code for the search for higher spins, and pydefect 0.10.1 for the correction", "known_error": "Twenty-four acceptors' levels were 0.26 eV from measured ones on average, and mostly too deep; formation energies were 0.5 eV off for Schottky and Frenkel pairs, nearly all in halides, and a like calculation of neutral oxygen vacancies was 0.8 eV off."}, "notes": ["N₂ and O₂ are taken as no richer than at 1000 K and 1 bar, and all else is at 0 K.", "The remaining notes are on the crystal's structure and ground state.", "In our tests on compounds of Rh, Ir, Pd, Pt or Au with oxygen or a halogen, the gap in r²SCAN was typically 30 to 50% narrower than HSE06's, which may itself be too wide."], "caution": "Some of these results are doubtful; see the notes after them.", "values": {"host_band_gap_eV": 2.76, "stable_charges": null, "transition_levels": [{"charges": "+1/0", "above_valence_band_eV": null, "below_conduction_band_eV": null}, {"charges": "0/-1", "above_valence_band_eV": 1.85, "below_conduction_band_eV": 0.91}], "formation_energy_with_fermi_level_at_valence_band_top_eV": {"+2": null, "+1": null, "0": 4.05, "-1": 5.9}, "formation_energy_with_fermi_level_in_mid_gap_eV": 4.05, "growth_for_these_energies": {"favours_the_defect": "most", "chemical_potentials_from_elements_at_0_K_eV": {"N": -1.03, "O": -1.17}, "in_equilibrium_with": ["the phases into which the crystal would decompose, in its place", "N₂ gas at 1000 K and 1 bar", "elemental Pt", "solid CaPtO₃ from the Materials Project", "solid CaSnO₃ from the Materials Project", "solid Ca₂SnO₄ from the Materials Project"]}, "unpaired_electrons": {"+1": null, "0": 1, "-1": 0}, "capture_of_a_carrier": {"charge_before": -1, "captures": "hole", "zero_phonon_line_eV": 1.85, "relaxation_energy_eV": 0.56, "mean_phonon_energy_meV": 54, "huang_rhys_factor": 10.4, "classical_barrier_to_nonradiative_capture_eV": 0.75, "emission_peak_if_radiative_eV": 1.29, "emission_width_at_300_K_eV": 0.46}}, "structure": {"cell": {"a": 5.456, "b": 5.64, "c": 9.451, "beta": 124.56}, "sites": [["Ca", "4e", 0.2319, 0.0589, 0.7487], ["Pt", "2a", 0, 0, 0], ["Sn", "2d", 0.5, 0, 0.5], ["O", "4e", 0.1398, 0.2014, 0.4462], ["O", "4e", 0.245, 0.6999, 0.4441], ["O", "4e", 0.3537, 0.0382, 0.2471]], "relaxed_in": "r²SCAN", "starting_structure": "a calculated one from the Alexandria database"}, "ground_state": {"method": "r²SCAN", "program": "our DFT code", "energy_above_hull_meV_per_atom": 37, "magnetic_order": "none"}, "notes_on_the_results": {"notes": ["Charges from +3 to −1 were calculated, in a supercell of 80 atoms whose images lie 10.9 Å apart. There, at one mean-value k-point, away from Γ, VASP relaxed 18 defect structures with PBEsol, and then, with r²SCAN, the best at each charge that the defect held. A relaxation stops, often at its first step in the second functional, once it is predicted to gain under 4 meV more in the first or 8 meV in the second, and that gain is counted. One that runs out of steps may have up to 50 meV left. The size correction (after Kumagai and Oba) uses a static permittivity of 12.8 to 15.7 by axis. Of three sites it is on the one that is lowest at a charge of −1, by 0.00 and 0.05 eV in PBEsol. Its other charges were started only there, and on another site its levels may differ.", "Aligned by the mean electrostatic potential, HSE06's valence-band top lies 0.91 eV below r²SCAN's, and its conduction-band bottom 0.26 eV above r²SCAN's, whose gap is 1.59 eV with the supercell's settings. These values leave out spin–orbit coupling, which narrows the ground state's gap by 0.09 eV. Unless it is said below, a deep level stays put while those edges move, so its depth changes by that edge's shift.", "At a charge of −1, it has 1 Pt at 1.99 Å, 1 Sn at 2.03 Å and 3 Ca at 2.30 to 2.65 Å, where O had 1 Pt at 2.03 Å, 1 Sn at 2.07 Å and 3 Ca at 2.33 to 2.73 Å. At a charge of 0, with one unpaired electron and 63% of the atoms' spin on one N, it has 1 Pt at 1.94 Å, 1 Sn at 2.13 Å and 3 Ca at 2.37 to 2.79 Å, where O had 1 Pt at 2.03 Å, 1 Sn at 2.07 Å and 3 Ca at 2.33 to 2.73 Å. At a charge of +1, with two unpaired electrons and 76% of the atoms' spin on one N and one Pt, it has 1 Pt at 1.87 Å, 1 Sn at 2.22 Å and 3 Ca at 2.52 to 2.80 Å, where O had 1 Pt at 2.03 Å, 1 Sn at 2.07 Å and 3 Ca at 2.33 to 2.73 Å.", "These energies put the crystal 37 meV per atom above its competing phases of other formulas, so it is taken as level with them, which narrows the chemical potentials' range or fixes them.", "Where a closed shell's last filled and first empty orbitals lay close in energy and were at least partly localised, our DFT code relaxed it in r²SCAN both without spin and as a triplet. For the charge of +1, where they lay 0.09 eV apart, the triplet was then relaxed in VASP too, and there it lies 0.44 eV lower than the closed shell, and so takes its place. No state with opposed spins and no net moment was sought.", "At a charge of −1 the defect can capture a hole from the valence-band top, which frees 1.85 eV. The atoms then move, by 1.8 amu^½ Å in mass-weighted distance, and give 0.56 eV to phonons, so the emission peaks at 1.29 eV. Of that relaxation, 0.20 eV is the correction for the cell's size, mostly for the ions' polarisation beyond it. The motion and its forces are only those within the cell. By the forces that set off that motion, the phonons' mean energy is 54 meV, and so the Huang–Rhys factor is 10. That makes the band 0.41 eV wide at half its height in the cold, and 0.46 eV at 300 K. The two states' parabolas cross 0.75 eV up, which is the classical barrier to capture without light. Any error in HSE06's gap passes into these energies. Stiff modes rule the phonons' mean energy, so the Huang–Rhys factor is a lower bound. In our tests in GaN, this method's emission peaks were 0.15 to 0.9 eV too low.", "This method gives each carrier all of its band edge's move from r²SCAN to HSE06, or none of it, though a carrier may really take a part. Carriers that several atoms near the defect share are given none, which may leave the calculated state too low at a charge of +2 and +1. Carriers in a wide orbital are given all of it, which raises the calculated state by 1.8 eV at a charge of +3, and may be too much. So the energy at a charge of +3 or +1 turns on that, and isn't settled. That leaves the list of stable charges and the level (+1/0) unsettled.", "Each charge's spin was chosen at a k-point that splits degenerate levels, and in PBEsol unless another came close there or a triplet was run as above, so a higher one may be the true one. Only the nearest neighbours are listed, so longer bonds may be left out. In such a compound of Pt, HSE06's gap may be too wide as well as too narrow, and the levels' depths err with it. The edges' error also passes into the formation energies of charged states, and of those with a shallow or localised carrier.", "With two or more holes, this defect may have a lower structure than the search found, since the atoms around it can then bond or move in more ways than were tried. So the values that this is likeliest to change aren't given, and the others are for the structures that were found."]}, "run_times": {"this_property": ["Our DFT code, r²SCAN single point (20 atoms, 36 k-points): 11 s on 4 vCPUs (AMD EPYC).", "Our DFT code, HSE06 single point with band energies (20 atoms, 40 k-points, bands at 2 k-points): 87 s on 16 vCPUs (AMD EPYC).", "Our DFT code, r²SCAN single point with band energies (20 atoms, 72 k-points, bands at 4 k-points): 14 s on 4 vCPUs (AMD EPYC).", "Our DFT code, r²SCAN DFPT Γ-point phonons, permittivity and Born charges with their ground state (20 atoms, 72 k-points, further k-points of its own for the field's response): 91 s on 16 vCPUs (AMD EPYC).", "pydefect, finite-size charge corrections, 23 runs: 2 to 4 s each on 4 vCPUs, summing to 56 s.", "Our DFT code, r²SCAN relaxation of a supercell's atoms, to compare its spins, 2 runs (80 atoms, 1 k-point): 3.0 min (2 steps) and 13 min (spin-polarised, 5 steps) on 4 vCPUs (Intel Xeon).", "Its runs, timed or not, include those on the perfect crystal, and any on an element, but not those behind its hull of competing phases."]}}